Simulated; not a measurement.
{"material": "amorphous SiO₂/largely crystalline HfO₂ with an oxide layer of 75% Nb and 25% Al", "family": "dipole layers between amorphous silica and largely crystalline hafnia", "design": {"dopant": "Nb", "codopant": "Al", "share": 25}, "added_cations_1e14_per_cm2": {"Al": 1.81, "Nb": 5.44}, "method": "Learned potentials made this structure. NEP89 quenched the two films, and PET-MAD relaxed them, and then, with every mass set to 25 u, melted the middle of the stack at 5000 K, held it at 3200 K for 4.5 ps, cooled it to 1400 K in 9 ps and then to 100 K, and relaxed it. r²SCAN at 500 eV (PAW, Γ point, dipole correction) then relaxed it for up to 12 steps, towards 0.12 eV/Å. Atoms tagged 0 stayed where the potentials put them, and those tagged 2 moved as one body. The undoped stacks' and crystalline oxides' values were calculated beforehand in the DFT code, with the same PAW files. A threshold shift is the vacuum step of a blank, which is the same stack with a layer of HfO₂, less this stack's.", "check_against_measurements": "This method missed its check: for six elements, differences between mean shifts were 0.32 V off, where 0.25 was allowed and predicting no change gives 0.44. That supports a large change's direction, and not its size. The other quantities are unchecked. Measured with Al alone, in other stacks: +40 mV for each 10¹⁴/cm² (Suarez-Segovia et al., IEEE Electron Device Letters), and +0.12 V for 0.56 nm of its oxide (Zheng et al., IEEE Transactions on Electron Devices, 2022). No measured shift was compared for Nb.", "limits": "There is no silicon channel, gate metal or fixed charge, and the layer was put at the interface by hand. The potentials have no explicit long-range electrostatics. PET-MAD's energies favour large dipoles more than r²SCAN's do, so it probably exaggerates differences between layers. The slab's free faces can set its gap. The melt's height is fixed by an assumed volume for each oxide, which the added thickness mostly repeats.", "note": "This is one small glass. Its step scatters from glass to glass by 0.6 to 1.2 V, depending on the layer, so only the mean of many is a prediction. A state's shares are as the DFT code divides it among the atoms, and another division would give other shares.", "zero_of_the_shifts": "The blank only adds HfO₂ to HfO₂, which should shift nothing, yet its vacuum step lies 0.26 ± 0.05 V from that of the stack with no layer, for an unknown cause. So the zero of these shifts is unsure by about that much, and those from the blank were mostly more negative than the measured ones. This layer's mean shift is negative from the blank and positive from the stack with no layer, so the calculation doesn't show which way it moves a threshold.", "threshold_shift_of_all_cells_V": {"mean": -0.023, "standard_error": 0.067, "cells": 127, "mean_from_the_stack_with_no_layer": 0.238}, "r2SCAN": {"vacuum_step_hafnia_less_silica_eV": -2.117, "slab_gap_eV": 3.006, "highest_filled_state_shares": {"O": 0.95, "Si": 0.04, "Hf": 0.0, "Nb": 0.0, "Al": 0.01}, "lowest_empty_state_shares": {"O": 0.31, "Si": 0.02, "Hf": 0.02, "Nb": 0.65, "Al": 0.0}, "threshold_shift_V": 0.598, "largest_force_left_eV_per_angstrom": 0.104, "dopants": {"Al": {"effective_coordination_number": 3.94, "oxygen_bond_angstrom": 1.74, "share_of_its_oxygens_on_Si": 0.62, "share_of_its_oxygens_on_Hf": 0.25}, "Nb": {"effective_coordination_number": 4.41, "oxygen_bond_angstrom": 1.897, "share_of_its_oxygens_on_Si": 0.28, "share_of_its_oxygens_on_Hf": 0.56}}, "Si_O_Si_bridges": 42, "oxygens_on_one_Si": 12, "O_O_bonds": 0}, "structure_from_the_learned_potentials": {"cell_angstrom": [10.5, 10.5, 30.0], "elements": "O Si O Si O O O Si O O Si Si O O Si Si O Si O Si O O O O O O Si O O Si Si O Si O O O O O O O O O Si O Si Si Si Si O O O O O O O O Si Si O O O O Si Si O O Si O O O O Si O O Hf O Hf O O O O O O O Hf Hf O Hf O O O O O O O O O O O Hf O Hf O O O Hf Hf O Hf O Hf O O O O Hf O O O O O Hf Hf Hf O Hf O Hf O O O O O Hf Hf O Hf Hf Hf O Hf O Hf O O Nb Nb Nb Al O Nb O Nb Al O O O O O O O O O O O O Nb O O O", "tags": "10011010111001110001011000111001110010000001100101111000100010110011111012112111111111122212211122222221211122212221212122211111222121122221112211111111111111111111111111", "positions_angstrom": [[5.7, 1.632, 12.369], [8.084, 5.656, 6.81], [2.458, 1.23, 8.007], [1.644, 2.144, 11.344], [4.143, 6.128, 10.102], [4.621, 7.228, 5.716], [2.272, 3.024, 10.106], [8.967, 0.831, 7.395], [3.773, 7.817, 11.994], [8.176, 6.554, 10.864], [5.136, 4.998, 12.747], [7.81, 8.662, 7.012], [7.625, 8.585, 8.645], [7.868, 8.384, 12.612], [3.21, 6.486, 11.364], [6.634, 9.238, 9.758], [8.011, 5.58, 8.439], [2.859, 3.557, 5.978], [8.404, 7.239, 6.484], [7.035, 7.254, 11.759], [5.014, 1.647, 7.453], [8.725, 0.271, 13.177], [8.968, 3.876, 17.24], [6.356, 9.006, 6.38], [0.539, 3.223, 8.175], [4.599, 8.04, 8.179], [6.413, 2.59, 11.336], [9.477, 4.472, 10.538], [6.136, 6.327, 12.771], [5.016, 5.669, 6.13], [3.93, 6.607, 8.605], [6.082, 8.047, 10.699], [1.224, 7.37, 9.43], [3.571, 5.31, 12.402], [9.648, 1.973, 6.446], [4.716, 5.544, 7.708], [1.267, 0.732, 10.605], [10.43, 6.488, 9.163], [6.643, 5.344, 6.046], [5.637, 10.237, 8.969], [2.336, 6.854, 8.363], [2.965, 3.714, 7.589], [6.07, 1.26, 8.6], [8.033, 2.54, 11.462], [3.601, 8.887, 13.132], [10.417, 3.417, 6.656], [4.815, 8.59, 6.65], [8.472, 9.757, 11.934], [9.85, 0.458, 8.689], [9.838, 9.581, 11.1], [7.418, 10.233, 10.795], [4.535, 1.147, 14.69], [1.703, 6.833, 10.909], [3.967, 4.629, 5.383], [7.546, 1.38, 7.953], [0.984, 8.976, 9.255], [5.534, 0.563, 15.791], [3.644, 0.997, 6.865], [3.87, 9.921, 6.434], [9.304, 4.615, 6.426], [5.887, 4.095, 11.664], [1.226, 3.705, 5.674], [9.033, 5.793, 9.713], [9.32, 3.461, 11.795], [8.76, 9.914, 6.607], [3.258, 1.998, 5.618], [0.211, 10.247, 9.889], [3.597, 10.274, 12.435], [5.97, 2.293, 9.812], [8.7, 9.762, 16.873], [2.712, 2.218, 12.523], [2.073, 2.758, 8.541], [2.928, 4.724, 20.068], [3.217, 9.191, 22.796], [6.712, 1.314, 20.461], [8.552, 7.783, 20.892], [1.465, 8.077, 23.081], [1.669, 8.0, 21.012], [4.991, 4.498, 17.332], [0.957, 7.766, 16.401], [5.747, 1.836, 16.755], [6.628, 2.907, 19.136], [4.908, 0.108, 20.724], [3.341, 2.636, 18.827], [4.9, 3.947, 19.317], [3.206, 6.699, 20.454], [10.307, 9.648, 19.642], [10.216, 0.164, 24.184], [8.464, 4.261, 24.61], [4.963, 4.261, 24.617], [7.002, 3.795, 15.364], [8.467, 1.456, 24.559], [1.467, 9.515, 24.608], [4.905, 7.999, 20.899], [5.027, 8.686, 14.017], [3.22, 2.659, 16.179], [10.214, 9.191, 22.795], [8.464, 9.513, 24.61], [4.965, 6.704, 24.56], [3.216, 5.411, 24.186], [10.212, 1.414, 22.599], [3.217, 0.16, 24.187], [1.462, 6.705, 24.553], [8.445, 2.554, 21.008], [1.461, 1.457, 24.556], [9.955, 1.066, 20.487], [9.265, 7.687, 16.295], [4.146, 6.912, 16.135], [6.715, 0.162, 24.186], [3.218, 3.941, 22.795], [8.463, 2.826, 23.084], [1.311, 6.428, 19.073], [6.711, 3.942, 22.796], [3.217, 1.414, 22.604], [4.966, 9.512, 24.613], [1.53, 3.992, 18.841], [6.71, 6.665, 22.604], [10.26, 4.066, 19.691], [6.713, 9.193, 22.794], [1.382, 1.966, 20.73], [10.215, 6.664, 22.6], [8.464, 8.077, 23.084], [6.714, 5.41, 24.188], [10.423, 7.669, 20.058], [4.876, 2.636, 20.952], [2.39, 6.729, 17.283], [10.021, 9.175, 14.874], [3.302, 1.351, 20.469], [1.468, 4.263, 24.61], [3.216, 6.664, 22.602], [4.968, 1.455, 24.562], [9.28, 5.825, 15.509], [8.466, 6.702, 24.554], [8.244, 9.511, 18.836], [6.812, 6.758, 20.424], [10.216, 3.939, 22.795], [4.965, 8.074, 23.085], [1.467, 2.826, 23.082], [10.216, 5.411, 24.183], [7.764, 5.237, 19.608], [4.918, 9.298, 19.191], [3.608, 7.679, 18.674], [4.964, 2.824, 23.087], [6.714, 1.416, 22.602], [1.991, 4.856, 17.13], [2.464, 1.303, 17.272], [8.758, 4.025, 15.237], [4.972, 3.403, 15.873], [1.252, 9.109, 15.25], [9.001, 1.573, 18.816], [5.461, 8.085, 15.681], [8.199, 10.456, 20.737], [8.575, 3.572, 19.004], [4.12, 1.302, 12.956], [2.391, 8.569, 14.127], [4.87, 4.321, 14.218], [4.986, 9.722, 16.667], [6.496, 0.092, 18.786], [6.902, 0.029, 15.132], [0.214, 2.674, 11.893], [1.778, 0.032, 16.116], [6.634, 8.105, 18.9], [3.185, 0.107, 18.75], [1.011, 2.163, 17.862], [9.298, 7.628, 18.281], [7.208, 7.574, 15.88], [8.782, 0.256, 15.075], [9.082, 4.035, 13.333], [5.142, 5.616, 20.306], [9.293, 1.974, 15.364]]}, "structure_after_r2SCAN": {"cell_angstrom": [10.5, 10.5, 30.0], "elements": "O Si O Si O O O Si O O Si Si O O Si Si O Si O Si O O O O O O Si O O Si Si O Si O O O O O O O O O Si O Si Si Si Si O O O O O O O O Si Si O O O O Si Si O O Si O O O O Si O O Hf O Hf O O O O O O O Hf Hf O Hf O O O O O O O O O O O Hf O Hf O O O Hf Hf O Hf O Hf O O O O Hf O O O O O Hf Hf Hf O Hf O Hf O O O O O Hf Hf O Hf Hf Hf O Hf O Hf O O Nb Nb Nb Al O Nb O Nb Al O O O O O O O O O O O O Nb O O O", "tags": "10011010111001110001011000111001110010000001100101111000100010110011111012112111111111122212211122222221211122212221212122211111222121122221112211111111111111111111111111", "positions_angstrom": [[5.755, 1.915, 12.541], [8.084, 5.656, 6.81], [2.458, 1.23, 8.007], [1.642, 2.134, 11.345], [4.166, 6.247, 10.129], [4.621, 7.228, 5.716], [2.285, 3.011, 10.112], [8.967, 0.831, 7.395], [3.706, 7.763, 12.217], [8.212, 6.607, 10.852], [5.204, 5.083, 12.645], [7.81, 8.662, 7.012], [7.625, 8.585, 8.645], [7.923, 8.448, 12.604], [3.208, 6.521, 11.394], [6.65, 9.269, 9.756], [8.011, 5.58, 8.439], [2.859, 3.557, 5.978], [8.404, 7.239, 6.484], [7.086, 7.323, 11.746], [5.014, 1.647, 7.453], [8.785, 0.395, 13.088], [9.214, 4.229, 17.155], [6.356, 9.006, 6.38], [0.539, 3.223, 8.175], [4.599, 8.04, 8.179], [6.462, 2.689, 11.354], [9.502, 4.496, 10.492], [6.184, 6.402, 12.739], [5.016, 5.669, 6.13], [3.93, 6.607, 8.605], [6.093, 8.104, 10.721], [1.225, 7.373, 9.424], [3.611, 5.272, 12.335], [9.648, 1.973, 6.446], [4.716, 5.544, 7.708], [1.246, 0.736, 10.605], [10.43, 6.488, 9.163], [6.643, 5.344, 6.046], [5.637, 10.237, 8.969], [2.336, 6.854, 8.363], [2.965, 3.714, 7.589], [6.07, 1.26, 8.6], [8.074, 2.635, 11.534], [3.853, 9.048, 13.104], [10.417, 3.417, 6.656], [4.815, 8.59, 6.65], [8.501, 9.814, 11.909], [9.85, 0.458, 8.689], [9.852, 9.574, 11.082], [7.438, 10.284, 10.778], [4.442, 1.011, 14.692], [1.713, 6.868, 10.911], [3.967, 4.629, 5.383], [7.546, 1.38, 7.953], [0.984, 8.976, 9.255], [5.674, 0.8, 15.653], [3.644, 0.997, 6.865], [3.87, 9.921, 6.434], [9.304, 4.615, 6.426], [5.963, 4.23, 11.526], [1.226, 3.705, 5.674], [9.033, 5.819, 9.699], [9.373, 3.56, 11.796], [8.76, 9.914, 6.607], [3.258, 1.998, 5.618], [0.212, 10.246, 9.872], [4.075, 10.295, 12.182], [6.0, 2.237, 9.872], [8.864, 10.176, 16.8], [2.688, 2.087, 12.543], [2.073, 2.758, 8.541], [3.238, 5.248, 20.058], [3.517, 9.742, 22.778], [7.007, 1.812, 20.442], [8.853, 8.284, 20.877], [1.765, 8.627, 23.064], [1.967, 8.542, 21.002], [5.284, 4.968, 17.347], [1.228, 8.199, 16.387], [6.126, 2.191, 16.354], [6.89, 3.363, 19.073], [5.206, 0.638, 20.687], [3.664, 3.143, 18.826], [5.203, 4.483, 19.326], [3.507, 7.229, 20.445], [10.606, 10.181, 19.63], [10.516, 0.714, 24.167], [8.764, 4.812, 24.593], [5.263, 4.811, 24.6], [7.222, 4.538, 15.377], [8.767, 2.006, 24.542], [1.768, 10.066, 24.59], [5.208, 8.539, 20.881], [5.275, 8.771, 13.969], [3.605, 3.01, 16.179], [10.515, 9.742, 22.777], [8.764, 10.064, 24.592], [5.265, 7.255, 24.543], [3.517, 5.962, 24.169], [10.512, 1.965, 22.582], [3.517, 0.711, 24.169], [1.762, 7.256, 24.536], [8.733, 3.094, 20.968], [1.761, 2.007, 24.539], [10.251, 1.594, 20.465], [9.541, 8.088, 16.283], [4.428, 7.314, 16.192], [7.016, 0.712, 24.169], [3.518, 4.492, 22.778], [8.764, 3.376, 23.067], [1.602, 6.938, 19.091], [7.011, 4.493, 22.779], [3.517, 1.965, 22.587], [5.266, 10.063, 24.596], [1.828, 4.461, 18.869], [7.01, 7.216, 22.587], [10.502, 4.584, 19.607], [7.013, 9.744, 22.777], [1.687, 2.562, 20.718], [10.515, 7.214, 22.582], [8.764, 8.627, 23.066], [7.014, 5.961, 24.171], [10.728, 8.195, 20.048], [5.183, 3.17, 20.95], [2.664, 7.195, 17.294], [10.241, 9.567, 14.858], [3.612, 1.886, 20.457], [1.768, 4.814, 24.592], [3.516, 7.215, 22.585], [5.269, 2.006, 24.545], [9.628, 6.221, 15.446], [8.767, 7.253, 24.536], [8.554, 10.049, 18.799], [7.112, 7.271, 20.386], [10.516, 4.49, 22.777], [5.265, 8.625, 23.068], [1.767, 3.376, 23.065], [10.516, 5.962, 24.166], [7.974, 5.728, 19.493], [5.218, 9.804, 19.148], [3.886, 8.194, 18.669], [5.264, 3.375, 23.069], [7.014, 1.967, 22.585], [2.291, 5.312, 17.161], [2.719, 1.733, 17.271], [8.986, 4.476, 15.17], [5.305, 3.859, 15.884], [1.472, 9.572, 15.262], [9.264, 2.028, 18.797], [5.773, 8.432, 15.685], [8.506, 10.981, 20.746], [8.822, 4.055, 18.937], [4.192, 1.33, 12.948], [2.659, 9.125, 14.164], [5.028, 4.449, 14.144], [5.269, 10.057, 16.738], [6.801, 0.606, 18.769], [6.993, 0.128, 15.001], [0.243, 2.731, 11.91], [1.901, 0.482, 16.204], [6.945, 8.622, 18.895], [3.46, 0.611, 18.75], [1.309, 2.643, 17.903], [9.611, 8.144, 18.27], [7.506, 7.868, 15.915], [8.875, 0.558, 14.969], [9.2, 4.318, 13.26], [5.428, 6.153, 20.325], [9.264, 2.304, 15.202]]}, "run_times": ["melt and quench of 2 cells with the learned potential PET-MAD, 64 runs (170 atoms): 2,141 to 6,332 s each on 4 vCPUs (AMD EPYC, Intel Xeon).", "r²SCAN relaxation, 128 runs (170 atoms): 119 to 1,205 s each on 16 vCPUs (AMD EPYC, Intel Xeon).", "HSE06 single point, 4 runs (170 atoms): 407 to 812 s each on 16 vCPUs (AMD EPYC)."]}